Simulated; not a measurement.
{"material": "amorphous SiO₂/largely crystalline HfO₂ with an oxide layer of 50% Dy and 50% W", "family": "dipole layers between amorphous silica and largely crystalline hafnia", "design": {"dopant": "Dy", "codopant": "W", "share": 50}, "added_cations_1e14_per_cm2": {"Dy": 3.63, "W": 3.63}, "method": "Learned potentials made this structure. NEP89 quenched the two films, and PET-MAD relaxed them, and then, with every mass set to 25 u, melted the middle of the stack at 5000 K, held it at 3200 K for 4.5 ps, cooled it to 1400 K in 9 ps and then to 100 K, and relaxed it. r²SCAN in our DFT code at 500 eV (PAW, Γ point, dipole correction) then relaxed it for up to 12 steps, towards 0.12 eV/Å. Atoms tagged 0 stayed where the potentials put them, and those tagged 2 moved as one body. The undoped stacks' and crystalline oxides' values were calculated beforehand in our DFT code, with the same PAW files. A threshold shift is the vacuum step of a blank, which is the same stack with a layer of HfO₂, less this stack's. The learned potential is poor for open 4f shells, so it melted Y in place of Dy, and only the DFT relaxation tells the two apart. There Dy is trivalent, with its 4f electrons held in the core, so their levels are left out of the gap.", "check_against_measurements": "This method missed its check: for six elements, differences between mean shifts were 0.32 V off, where 0.25 was allowed and predicting no change gives 0.44. That supports a large change's direction, and not its size. The other quantities are unchecked. Measured with Dy alone, in other stacks: about −0.25 V from a 1 nm cap, of which an unknown share reached the interface (Van Elshocht et al., Journal of Vacuum Science and Technology B 27, 209, 2009). No measured shift was compared for W.", "limits": "There is no silicon channel, gate metal or fixed charge, and the layer was put at the interface by hand. The potentials have no explicit long-range electrostatics. PET-MAD's energies favour large dipoles more than r²SCAN's do, so it probably exaggerates differences between layers. The slab's free faces can set its gap. The melt's height is fixed by an assumed volume for each oxide, which the added thickness mostly repeats.", "note": "This is one small glass. Its step scatters from glass to glass by 0.6 to 1.2 V, depending on the layer, so only the mean of many is a prediction. A state's shares are as our DFT code divides it among the atoms, and another division would give other shares.", "caution": "Some of these results are doubtful; see the notes after them.", "zero_of_the_shifts": "The blank only adds HfO₂ to HfO₂, which should shift nothing, yet its vacuum step lies 0.26 ± 0.05 V from that of the stack with no layer, for an unknown cause. So the zero of these shifts is unsure by about that much, and those from the blank were mostly more negative than the measured ones.", "threshold_shift_of_all_cells_V": {"mean": -0.297, "standard_error": 0.073, "cells": 128, "mean_from_the_stack_with_no_layer": -0.032}, "r2SCAN": {"vacuum_step_hafnia_less_silica_eV": -1.356, "slab_gap_eV": 3.968, "highest_filled_state_shares": {"Si": 0.0, "O": 0.96, "Hf": 0.02, "W": 0.01, "Dy": 0.02}, "lowest_empty_state_shares": {"Si": 0.0, "O": 0.41, "Hf": 0.05, "W": 0.5, "Dy": 0.04}, "threshold_shift_V": -0.117, "largest_force_left_eV_per_angstrom": 0.099, "dopants": {"Dy": {"effective_coordination_number": 5.97, "oxygen_bond_angstrom": 2.261, "share_of_its_oxygens_on_Si": 0.0, "share_of_its_oxygens_on_Hf": 0.7}, "W": {"effective_coordination_number": 4.12, "oxygen_bond_angstrom": 1.802, "share_of_its_oxygens_on_Si": 0.0, "share_of_its_oxygens_on_Hf": 0.44}}, "Si_O_Si_bridges": 48, "oxygens_on_one_Si": 0, "O_O_bonds": 0}, "structure_from_the_learned_potentials": {"cell_angstrom": [10.5, 10.5, 30.0], "elements": "Si Si O O O O O Si O O Si O O O Si O O O Si O O Si Si O O O O Si O O O O Si O Si O Si O Si O O O O O Si O Si Si Si O O Si Si O O O O O O Si O O O O O Si O Si Si O Si O O O O Hf O Hf Hf Hf O O O O O O Hf Hf Hf O O O Hf Hf Hf O O O O O Hf O O O O Hf Hf O O Hf O Hf O O O Hf Hf O O O Hf Hf O O Hf O Hf Hf O Hf O Hf O O O O O O O O O O O O W Dy W Dy Dy O O O O O O Dy O W O O O O O O O O W O O O", "tags": "00011101010000001100100100011011000111101101111110000000010110110001011022212212211211211212211211212222111122221212121212111122212211111111222211111111111111111111111111", "positions_angstrom": [[7.484, 8.54, 6.177], [7.099, 0.85, 6.165], [1.597, 6.34, 5.834], [5.512, 0.416, 11.822], [5.515, 4.351, 12.156], [8.31, 0.039, 11.475], [4.735, 9.194, 8.843], [1.907, 8.946, 11.65], [6.748, 2.186, 5.299], [0.345, 0.877, 11.0], [2.865, 2.581, 6.302], [6.34, 3.605, 7.41], [8.898, 7.745, 6.224], [1.711, 3.65, 5.865], [1.023, 4.974, 6.476], [5.766, 0.5, 7.065], [4.027, 3.717, 10.172], [8.086, 4.817, 11.999], [5.43, 6.338, 5.94], [4.28, 2.982, 5.662], [7.076, 2.432, 11.11], [6.027, 9.98, 8.316], [9.657, 0.68, 7.996], [9.9, 3.135, 11.372], [5.428, 6.012, 7.556], [2.886, 7.628, 7.791], [1.308, 4.886, 8.078], [3.998, 3.842, 11.81], [1.666, 6.169, 10.268], [9.919, 5.189, 6.284], [6.679, 0.344, 9.502], [0.266, 5.491, 12.386], [6.574, 5.019, 8.192], [10.076, 2.051, 8.79], [5.82, 3.424, 5.869], [1.652, 2.954, 10.086], [6.901, 0.8, 11.031], [0.215, 2.433, 17.258], [1.761, 6.025, 11.889], [6.456, 7.503, 5.511], [3.613, 1.146, 10.098], [9.79, 5.218, 9.955], [7.07, 8.876, 7.725], [2.145, 7.506, 12.404], [6.823, 4.036, 11.233], [6.633, 4.731, 9.778], [9.648, 4.717, 11.485], [3.923, 0.838, 11.686], [9.785, 10.171, 10.807], [3.097, 2.569, 7.901], [2.08, 8.963, 5.705], [1.762, 10.338, 6.536], [2.645, 7.499, 6.187], [8.332, 1.097, 7.185], [2.472, 10.2, 7.979], [7.482, 9.965, 5.365], [10.321, 6.966, 8.235], [2.473, 8.755, 10.138], [4.007, 6.961, 5.497], [0.564, 5.844, 9.154], [2.867, 10.194, 12.186], [2.395, 1.121, 5.781], [9.53, 10.047, 9.184], [3.741, 2.325, 12.405], [0.201, 0.15, 6.865], [9.241, 6.435, 7.114], [7.943, 5.784, 7.805], [0.215, 2.289, 10.271], [3.154, 8.936, 8.713], [0.23, 9.018, 11.489], [3.104, 2.569, 9.489], [5.884, 4.93, 5.213], [5.599, 4.156, 22.771], [5.601, 7.656, 22.764], [8.126, 0.663, 22.965], [6.523, 9.535, 19.058], [8.124, 7.661, 22.962], [4.342, 0.656, 24.348], [0.901, 5.964, 19.426], [9.592, 4.159, 24.36], [2.872, 7.653, 22.955], [7.523, 5.981, 17.228], [2.182, 5.836, 21.139], [0.352, 0.669, 22.767], [5.201, 0.67, 19.074], [7.37, 2.437, 21.199], [4.344, 4.154, 24.354], [8.817, 7.479, 17.52], [6.341, 5.73, 19.182], [5.632, 2.408, 24.728], [6.941, 2.121, 17.216], [0.348, 4.156, 22.777], [9.592, 7.659, 24.349], [6.255, 2.382, 19.474], [8.952, 0.61, 20.87], [3.193, 2.402, 24.783], [2.323, 9.406, 21.123], [5.031, 3.963, 18.906], [0.384, 9.411, 24.711], [2.315, 0.68, 19.24], [1.761, 9.407, 23.244], [0.35, 7.655, 22.766], [2.876, 0.659, 22.958], [3.194, 9.404, 24.769], [4.778, 9.081, 20.309], [3.8, 0.472, 20.564], [3.586, 4.138, 20.643], [4.609, 2.364, 20.816], [8.443, 5.914, 24.782], [9.596, 0.66, 24.351], [5.603, 0.666, 22.769], [1.757, 2.406, 23.257], [2.234, 7.629, 19.252], [5.632, 9.407, 24.716], [2.074, 2.636, 21.074], [7.008, 5.909, 23.253], [1.028, 9.44, 19.377], [8.124, 4.16, 22.974], [10.352, 4.134, 18.92], [3.194, 5.909, 24.779], [3.532, 7.583, 20.796], [7.011, 9.411, 23.252], [10.131, 9.495, 20.877], [1.264, 9.25, 14.233], [0.922, 2.365, 19.422], [9.624, 0.228, 15.343], [4.341, 7.654, 24.343], [1.756, 5.904, 23.256], [8.445, 9.41, 24.78], [8.783, 4.162, 20.792], [0.383, 5.911, 24.728], [7.008, 2.41, 23.259], [4.267, 2.636, 16.152], [1.705, 4.416, 16.053], [10.178, 7.743, 19.06], [5.592, 8.851, 17.401], [7.367, 5.762, 21.126], [4.8, 6.441, 17.951], [7.584, 4.053, 19.2], [8.226, 9.39, 17.651], [8.445, 2.409, 24.787], [5.632, 5.908, 24.72], [0.384, 2.406, 24.73], [2.873, 4.155, 22.971], [0.117, 4.244, 16.794], [7.247, 5.416, 15.063], [5.916, 2.121, 15.682], [8.855, 7.688, 20.885], [3.763, 4.57, 17.083], [5.944, 0.562, 14.979], [10.278, 0.661, 19.1], [0.056, 6.017, 17.42], [6.555, 7.521, 15.082], [3.674, 7.828, 15.589], [9.906, 2.44, 20.801], [8.924, 0.946, 17.325], [7.345, 7.56, 19.215], [5.182, 7.429, 16.284], [7.458, 9.54, 21.092], [4.697, 5.938, 20.547], [2.892, 4.923, 12.297], [9.336, 4.325, 15.593], [6.713, 3.286, 14.59], [0.868, 9.445, 17.197], [5.191, 5.46, 15.703], [9.564, 7.813, 15.612], [0.154, 9.288, 15.533], [2.371, 4.305, 18.976], [9.982, 5.792, 20.795], [7.718, 0.822, 19.258]]}, "structure_after_r2SCAN": {"cell_angstrom": [10.5, 10.5, 30.0], "elements": "Si Si O O O O O Si O O Si O O O Si O O O Si O O Si Si O O O O Si O O O O Si O Si O Si O Si O O O O O Si O Si Si Si O O Si Si O O O O O O Si O O O O O Si O Si Si O Si O O O O Hf O Hf Hf Hf O O O O O O Hf Hf Hf O O O Hf Hf Hf O O O O O Hf O O O O Hf Hf O O Hf O Hf O O O Hf Hf O O O Hf Hf O O Hf O Hf Hf O Hf O Hf O O O O O O O O O O O O W Dy W Dy Dy O O O O O O Dy O W O O O O O O O O W O O O", "tags": "00011101010000001100100100011011000111101101111110000000010110110001011022212212211211211212211211212222111122221212121212111122212211111111222211111111111111111111111111", "positions_angstrom": [[7.484, 8.54, 6.177], [7.099, 0.85, 6.165], [1.597, 6.34, 5.834], [5.525, 0.389, 11.79], [5.541, 4.374, 12.155], [8.316, 0.03, 11.462], [4.735, 9.194, 8.843], [1.897, 8.93, 11.664], [6.748, 2.186, 5.299], [0.344, 0.855, 10.99], [2.865, 2.581, 6.302], [6.34, 3.605, 7.41], [8.898, 7.745, 6.224], [1.711, 3.65, 5.865], [1.023, 4.974, 6.476], [5.766, 0.5, 7.065], [4.054, 3.699, 10.181], [8.08, 4.77, 12.014], [5.43, 6.338, 5.94], [4.28, 2.982, 5.662], [7.066, 2.419, 11.069], [6.027, 9.98, 8.316], [9.657, 0.68, 7.996], [9.902, 3.121, 11.36], [5.428, 6.012, 7.556], [2.886, 7.628, 7.791], [1.308, 4.886, 8.078], [4.015, 3.823, 11.814], [1.672, 6.13, 10.26], [9.919, 5.189, 6.284], [6.697, 0.342, 9.484], [0.28, 5.468, 12.381], [6.574, 5.019, 8.192], [10.076, 2.051, 8.79], [5.82, 3.424, 5.869], [1.666, 2.938, 10.098], [6.91, 0.78, 11.014], [-0.152, 2.094, 16.827], [1.775, 5.998, 11.876], [6.456, 7.503, 5.511], [3.624, 1.14, 10.095], [9.776, 5.222, 9.964], [7.07, 8.876, 7.725], [2.177, 7.472, 12.365], [6.83, 4.012, 11.196], [6.633, 4.743, 9.776], [9.656, 4.7, 11.489], [3.939, 0.81, 11.674], [9.785, 10.149, 10.782], [3.097, 2.569, 7.901], [2.08, 8.963, 5.705], [1.762, 10.338, 6.536], [2.645, 7.499, 6.187], [8.332, 1.097, 7.185], [2.472, 10.2, 7.979], [7.482, 9.965, 5.365], [10.321, 6.966, 8.235], [2.48, 8.756, 10.143], [4.007, 6.961, 5.497], [0.556, 5.837, 9.154], [2.876, 10.183, 12.181], [2.395, 1.121, 5.781], [9.518, 10.042, 9.165], [3.786, 2.304, 12.41], [0.201, 0.15, 6.865], [9.241, 6.435, 7.114], [7.943, 5.784, 7.805], [0.228, 2.271, 10.269], [3.154, 8.936, 8.713], [0.224, 8.974, 11.41], [3.116, 2.561, 9.489], [5.884, 4.93, 5.213], [5.192, 3.842, 22.299], [5.194, 7.343, 22.292], [7.72, 0.349, 22.493], [6.105, 9.21, 18.566], [7.717, 7.347, 22.49], [3.936, 0.342, 23.876], [0.473, 5.663, 18.966], [9.185, 3.845, 23.888], [2.466, 7.339, 22.483], [7.109, 5.715, 16.704], [1.773, 5.52, 20.672], [-0.055, 0.355, 22.295], [4.772, 0.338, 18.604], [6.94, 2.13, 20.721], [3.937, 3.84, 23.882], [8.428, 7.182, 17.002], [5.93, 5.414, 18.681], [5.225, 2.094, 24.256], [6.476, 1.731, 16.79], [-0.059, 3.843, 22.305], [9.186, 7.346, 23.877], [5.816, 2.06, 18.999], [8.521, 0.289, 20.408], [2.786, 2.088, 24.311], [1.922, 9.089, 20.668], [4.591, 3.65, 18.432], [-0.023, 9.097, 24.239], [1.889, 0.374, 18.818], [1.354, 9.093, 22.772], [-0.057, 7.341, 22.294], [2.47, 0.346, 22.486], [2.787, 9.09, 24.297], [4.363, 8.743, 19.812], [3.394, 0.148, 20.099], [3.166, 3.834, 20.152], [4.184, 2.044, 20.339], [8.036, 5.601, 24.31], [9.189, 0.347, 23.88], [5.196, 0.353, 22.297], [1.35, 2.093, 22.785], [1.805, 7.314, 18.804], [5.225, 9.094, 24.244], [1.657, 2.352, 20.607], [6.602, 5.595, 22.781], [0.61, 9.127, 18.954], [7.717, 3.846, 22.502], [9.907, 3.802, 18.462], [2.787, 5.596, 24.308], [3.115, 7.264, 20.338], [6.604, 9.097, 22.78], [9.702, 9.172, 20.439], [1.064, 9.18, 13.885], [0.493, 2.04, 18.984], [9.29, -0.029, 14.941], [3.934, 7.34, 23.871], [1.349, 5.59, 22.784], [8.038, 9.096, 24.308], [8.351, 3.842, 20.307], [-0.024, 5.597, 24.256], [6.601, 2.097, 22.787], [3.799, 2.32, 15.77], [1.255, 4.097, 15.582], [9.759, 7.448, 18.58], [5.236, 8.493, 16.89], [6.949, 5.443, 20.64], [4.404, 6.107, 17.45], [7.158, 3.73, 18.699], [7.849, 9.095, 17.167], [8.038, 2.095, 24.315], [5.225, 5.594, 24.248], [-0.023, 2.092, 24.259], [2.466, 3.842, 22.499], [-0.312, 3.901, 16.364], [6.825, 4.999, 14.512], [5.416, 1.725, 15.285], [8.415, 7.365, 20.399], [3.312, 4.275, 16.603], [5.349, 0.15, 14.62], [9.846, 0.34, 18.662], [-0.377, 5.682, 16.968], [6.179, 7.132, 14.543], [3.319, 7.451, 15.094], [9.479, 2.124, 20.362], [8.507, 0.664, 16.89], [6.941, 7.241, 18.725], [4.836, 7.066, 15.778], [7.03, 9.22, 20.619], [4.283, 5.638, 20.048], [2.901, 4.89, 12.299], [8.869, 3.927, 15.199], [6.308, 2.817, 14.2], [0.567, 9.218, 16.799], [4.814, 5.078, 15.237], [9.333, 7.59, 15.166], [-0.115, 9.086, 15.136], [1.931, 4.022, 18.501], [9.557, 5.473, 20.324], [7.29, 0.499, 18.798]]}, "notes_on_the_results": {"known_limit": "Where our DFT code holds a lanthanide's 4f shell in the core, it uses pslibrary's PAW files with an added f projector. That projector was set by agreement with VASP, so a repeat in VASP isn't wholly independent. "}, "run_times": ["melt and quench of 2 cells with the learned potential PET-MAD, 64 runs (170 atoms): 2,054 to 5,430 s each on 4 vCPUs (AMD EPYC, Intel Xeon).", "r²SCAN relaxation in our DFT code, 128 runs (170 atoms): 115 to 960 s each on 16 vCPUs (AMD EPYC, Intel Xeon).", "HSE06 single point in our DFT code, 4 runs (170 atoms): 704 to 1,156 s each on 16 vCPUs (AMD EPYC, Intel Xeon)."]}